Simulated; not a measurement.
{"formula": "SrCaSi", "space_group": "Pnma", "property": "point defect", "of": {"defect": "Ca vacancy"}, "method": {"name": "r²SCAN supercell at one k-point, searched from several starting structures in PBEsol, corrected for its size, and set against HSE06's band edges", "program": "VASP 6.6.1, with our DFT code for the band edges and the permittivity, and pydefect 0.10.1 for the correction", "known_error": "This sort of defect wasn't checked systematically, but donors' levels deeper than 0.1 eV were 0.4 eV from measured ones on average, and anion vacancies' 0.6 eV; formation energies were 0.5 eV off for Schottky and Frenkel pairs, nearly all in halides, and a like calculation of neutral oxygen vacancies was 0.8 eV off."}, "notes": ["Charges from +4 to −2 were calculated, in a supercell of 48 atoms whose images lie 12.2 Å apart. There, at one mean-value k-point, away from Γ, VASP relaxed 25 defect structures with PBEsol, and then, with r²SCAN, the best at each charge that the defect held. A relaxation stops, often at its first step in the second functional, once it is predicted to gain under 4 meV more in the first or 8 meV in the second, and that gain is counted. One that runs out of steps may have up to 50 meV left. The size correction (after Kumagai and Oba) uses a static permittivity of 23 to 26 by axis."], "caution": "Some of these results are doubtful; see the notes after them.", "values": {"host_band_gap_eV": 0.86, "stable_charges": [3, -2], "further_charges_may_be_stable": true, "transition_levels": [{"charges": "+3/-2", "above_valence_band_eV": 0.23, "below_conduction_band_eV": 0.62}], "formation_energy_with_fermi_level_at_valence_band_top_eV": {"+3": 1.51, "+2": 1.8, "+1": 2.27, "-2": 2.68}, "formation_energy_with_fermi_level_in_mid_gap_eV": 1.83, "growth_for_these_energies": {"favours_the_defect": "most", "chemical_potentials_from_elements_at_0_K_eV": {"Ca": -0.55}, "in_equilibrium_with": ["solid SrSi from the Materials Project"]}, "opposite_growth": {"chemical_potentials_from_elements_at_0_K_eV": {"Ca": 0.0}, "in_equilibrium_with": ["elemental Ca"], "adds_to_formation_energy_eV": 0.55}, "unpaired_electrons": {"+3": 1, "-2": 0}, "capture_of_a_carrier": {"charge_before": 3, "captures": "electron", "zero_phonon_line_eV": 0.57, "relaxation_energy_eV": 0.16, "mean_phonon_energy_meV": null, "huang_rhys_factor": null, "classical_barrier_to_nonradiative_capture_eV": null, "emission_peak_if_radiative_eV": 0.4, "emission_width_at_300_K_eV": 0.22}}, "structure": {"cell": {"a": 8.098, "b": 4.933, "c": 9.097}, "sites": [["Sr", "4c", 0.0222, 0.25, 0.1794], ["Ca", "4c", 0.1475, 0.25, 0.5744], ["Si", "4c", 0.2681, 0.25, 0.895]], "relaxed_in": "r²SCAN", "starting_structure": "a measured one from the Crystallography Open Database"}, "ground_state": {"method": "r²SCAN", "program": "our DFT code", "energy_above_hull_meV_per_atom": 0, "magnetic_order": "none"}, "notes_on_the_results": {"notes": ["Aligned by the mean electrostatic potential, HSE06's valence-band top lies 0.15 eV below r²SCAN's, and its conduction-band bottom 0.01 eV above r²SCAN's, whose gap is 0.69 eV with the supercell's settings. Unless it is said below, a deep level stays put while those edges move, so its depth changes by that edge's shift.", "The level (+3/−2) takes more than one electron at once (negative U), and there the charge +2 lies 0.05 eV higher, +1 lies 0.29 eV higher, 0 lies 0.40 eV higher by a hydrogen-like estimate and −1 lies 0.18 eV higher by a hydrogen-like estimate. It isn't clear whether one of its orbitals shifts with a band edge from r²SCAN to HSE06, which leaves its level (+4/+3) unsettled.", "At a charge of −2, its 4 nearest Si (at first 3.04 to 3.09 Å away) move about 0.2 Å outwards, its 2 nearest Sr (at first 3.60 Å away) move about 0.3 Å inwards, and its 2 nearest Ca (at first 3.69 Å away) move about 0.05 Å inwards. At a charge of +3, with one unpaired electron, one Si atom nearby moves 3.4 Å, into the empty site, and then has 3 Si at 2.57 to 2.64 Å. At a charge of +4, one Si atom nearby moves 3.6 Å, into the empty site, and then has 3 Si at 2.46 to 2.51 Å.", "At a charge of 0 it or the atoms near it can rearrange, but the best such structure that was found misses being stable by 0.73 eV where it comes nearest: one Si atom nearby moves 3.1 Å, into the empty site, and then has 2 Si at 2.55 to 2.66 Å and 1 Ca at 3.02 Å.", "At a charge of +3 the defect can capture an electron from the conduction-band bottom, which frees 0.57 eV. The atoms then move, by 1.9 amu^½ Å in mass-weighted distance, and give 0.16 eV to phonons, so the emission peaks at 0.40 eV. Of that relaxation, 0.09 eV is the correction for the cell's size, mostly for the ions' polarisation beyond it. The motion and its forces are only those within the cell. They relax too little within the cell for the phonons' energy to be told from noise, but by a classical estimate the band is 0.22 eV wide at half its height at 300 K. As it came, that energy is 19 meV, for a Huang–Rhys factor of 8.4, which is only for information. The two states' parabolas cross 0.25 eV up, which is the classical barrier to capture without light. Any error in HSE06's gap passes into these energies. This capture is at the level (+3/+2), 0.29 eV above the valence-band top and 0.57 eV below the conduction-band bottom. That isn't among the levels above, since the state at a charge of +2 misses being stable by 0.05 eV where it comes nearest. In that state, one Si atom nearby moves 3.4 Å, into the empty site, and then has 3 Si at 2.60 to 2.68 Å. With so little relaxation the barrier can't be told from noise either. In our tests in GaN, this method's emission peaks were 0.15 to 0.9 eV too low.", "At a charge of 0 or above, the vacancy's holes can bond the anions around it in many ways. So further starting structures brought those anions together, or moved one towards the empty site. The most promising new structures, if any, were also relaxed in r²SCAN, and count where it finds them clearly lower. A still lower one isn't ruled out. That near the valence-band top, and at so high a charge, (+3/−2) may not lie in the gap at all, given the error of the correction for the cell's size.", "The energy at a charge of +4 turns on whether one of its orbitals shifts with a band edge from r²SCAN to HSE06, so neither that nor its levels are settled. Whether a charge more positive than +3 is stable isn't known, since that turns on an energy that this method can't give.", "These numbers aren't settled, and are only for information. With the Fermi level at the valence-band top, the formation energy came out at 1.45 eV at a charge of +4. Counted from the valence-band top, the runs put the level (+4/+3) at 0.06 eV.", "At a charge of +3 and +4 it has in effect become Si on Ca's site beside a vacancy of Si. No barrier to that change was calculated, so a plain vacancy may persist, with other levels. Only the nearest neighbours are listed, so longer bonds may be left out.", "The remaining notes are on the crystal's structure and ground state.", "At its size, the gap in r²SCAN is typically 20 to 40% too narrow, by our tests, and can be under half the real one."]}, "run_times": {"this_property": ["Our DFT code, r²SCAN single point (12 atoms, 45 k-points): 8 s on 4 vCPUs (AMD EPYC).", "Our DFT code, HSE06 single point with band energies (12 atoms, 54 k-points, bands at 3 k-points): 2.5 min on 16 vCPUs (AMD EPYC).", "Our DFT code, r²SCAN single point with band energies (12 atoms, 54 k-points, bands at 4 k-points): 9 s on 4 vCPUs (AMD EPYC).", "Our DFT code, r²SCAN DFPT Γ-point phonons, permittivity and Born charges with their ground state (12 atoms, 108 k-points, 500-point k-mesh for the density and further k-points of its own for the field's response): 2.3 min on 16 vCPUs (AMD EPYC).", "pydefect, finite-size charge corrections, 27 runs: 2 to 3 s each on 4 vCPUs (AMD EPYC), summing to 59 s.", "Its runs, timed or not, include those on the perfect crystal, and any on an element, but not those behind its hull of competing phases."]}}